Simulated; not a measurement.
{"what": "the N 1s and Si 2p XPS lines at a defect", "defect": "interstitial H", "place": "0.9 Å into the Si from interface 2, Si(001) under Si₄O₅N₂", "stack": "Si₄O₅N₂ on Si(001)", "series": ["XPS lines: interstitial H in a stack of Si₄O₅N₂ on Si(001), by its depth at interface 2, Si(001) under Si₄O₅N₂"], "model": "The clean cell has 236 atoms and is 11.5 × 11.5 Å in the plane. It repeats 18 Å of Si and 11 Å of amorphous Si₄O₅N₂, with no vacuum. In the plane the Si has r²SCAN's lattice constant (a = 5.444 Å). The film is one small, fully bonded network of about 2.4 g/cm³, which stands in for the glass. The channel's atoms with one, two and three bonds to O or N number 4, 4 and 1 at interface 1, and 4, 5 and 3 at interface 2. The cell is one of 48 networks that were annealed by switching bonds under a model of springs, with six H atoms on chosen sorts of site. The learned potential PET-MAD relaxed the lowest, and r²SCAN chose among eight for a low energy, a clean gap, a small field in the channel and a usual density. The cell was aged until 47 anneals and pushes with PET-MAD proposed nothing that r²SCAN put 0.01 eV lower. r²SCAN then relaxed its atoms and its period. A real interface has many local structures, and this is only one.", "method": "XPS binding energies by ΔSCF in VASP 6.6.1, with plane waves to 420 eV and PAW potentials, in the screened hybrid HSE06, the meta-GGA r²SCAN and the GGA PBEsol, each self-consistent. A binding energy is the total energy with one core electron taken from one atom, less the ground state's, with the atoms held. The valence electrons relax about the hole. The hole is spherical and has no spin, and the other core electrons are frozen, so there are no multiplets, spin–orbit splittings, satellites or widths. The structures were relaxed beforehand in our DFT code's HSE06. The runs have the one k-point (¼, ¼, ¼). The electron leaves the cell, and the hole's periodic images are removed by this study's own solution of Komsa and Pasquarello's model, with the layers' calculated optical permittivities. That leaves a lone hole at its nearest interface, with the thick layer on each side going on for ever, and with any layer of under 8.5 Å between them as it is. No layer has free carriers. The defect has the lowest form that a search found near its site, from starts that were built by rule or proposed by learned potentials. It's named as it was built, and its bonds show what it became. Only a few of the added and near atoms have a hole. Most near ones were picked for a bond to an added atom or for the largest change of their potential in our DFT code, so they aren't typical. Each charge has the spin that a search for lower electronic states found in our DFT code, and keeps it with the hole. Of the charges that stayed at the defect, those given are up to three that HSE06 has lowest as the Fermi level crosses the gap of Si, with the one at its top, and the neutral one of a bare O vacancy. None under −4 was tried, and those over +4 only for some impurities and added protons. The defect's own images are removed by that model too, with static permittivities, and its cell is lined up with the clean stack at the far atoms. The PAW files are H, N, O and Si_GW. VASP's warning from BRMIX comes once, as a charged cell's run starts from neutral atoms' densities, and is harmless there. Where mixing didn't settle, a run went on by direct minimisation, and any error from FEXCP is that first try's.", "known_errors": "Against measurements, this study's HSE06 values (r²SCAN's at metals) were off on average by 0.32 eV (28.4%) in 55 shifts of atoms at interfaces or defects (with the right sign in 50 of the 51 of 0.3 eV or more), 0.33 eV (12.1%) in 16 shifts between layers (with the right sign in 16 of the 16 of 0.3 eV or more) and 0.42 eV (42% of a typical shift of 1 eV) in 38 lines counted from another element's or from a metal's Fermi level. Our marks are 25% with nine right signs in ten for each of the first two groups, and 0.5 eV for the third. By those, the first misses. Without GeO₂'s values, whose miss led us to change Ge's PAW file, the first group was 0.29 eV (26.6%) off, and the first misses. 49 more measured values have no calculated one. A measured peak's assignment to a bonding is itself often inferred, and some were measured on another shell, as Ga's and Ge's 3d. Of the shifts in the first two groups, Si's 36 were 0.20 eV (10.8%) off. As a test of the frozen core, HSE06's shifts between gas molecules were set against all-electron ΔSCF in PySCF: N 1s was, on average over 5 shifts, 0.07 eV (2%) off; Si 2p was, on average over 5 shifts, 0.26 eV (12%) too large. In r²SCAN, a cell of twice the area moved six shifts in three clean stacks by up to 0.04 eV (4% of a shift of 1 eV), and a 4 × 4 mesh of k-points by up to 0.01. A shift between two layers includes this model's interface dipole. Its error can only be judged from the band offsets, which have the functional's own error too. Over this study's defects the size checks average 0.02, 0.03 and 0.07 eV at charges 0, ±1 and ±2 (about 9, 3 and 6% of the initial-state changes), though far-reaching forms have none. At ±3 and ±4, where few have one, the correction for the defect's images averages 0.4 eV (25%). No higher charge has one, so those are the least sure. ", "conventions": "A shift is positive where the binding energy is higher, and counts from a layer's mean line in the clean stack: N 1s from that of the amorphous Si₄O₅N₂ and Si 2p from that of the Si. A mean line is that of the layer's regular inner atoms, with their mean initial state and the mean screening of up to three of them. A shift's initial-state part is that of the core's Kohn–Sham level in the ground state, and its final-state part is the rest, which comes from how the hole is screened. Each binding energy is calculated as a difference from the same line in a gas, and put on an absolute scale by the measured N 1s at 405.56 eV in NH₃ (as given in Huang, J. Chem. Theory Comput., 20, 7990, 2024) and Si 2p at 107.3 eV in SiH₄ (as given in Ozaki, arXiv:1607.05544, 2016). A shift uses no measured value. The valence edge of Si is its bulk's, at the layer's middle in the clean stack, in each functional's own bands, and a crystal's includes spin–orbit coupling. Its distance from this cell's last filled level is our DFT code's, with r²SCAN's for PBEsol. A measurement from the Fermi level is higher by that level's height over the edge. An IAO charge is an atom's charge in our DFT code's intrinsic atomic orbitals, in HSE06, without the hole. Atoms keep their numbers in the clean stack. A depth counts from the plane that divides two layers, which an interface's own atoms can lie on either side of. Both interfaces are Si(001) under Si₄O₅N₂. Added atoms follow the last. A change is an atom's binding energy with the defect, less its own in the clean stack. Places in Å count from the defect's centre, with z across the layers. A size check is what a cell of twice the area, relaxed again, would add to a line's initial-state part, going by the potential at that atom in our DFT code's HSE06. The values don't include it.", "mean_lines_of_the_clean_stack": [{"line": "Si 2p", "layer": "Si", "inner_atoms": 81, "of_which_a_hole_counts_in_the_mean": 1, "shift_eV": "the zero", "Si 2p binding energy from the valence edge of Si, eV": {"HSE06": 99.16, "r²SCAN": 99.3, "PBEsol": 99.62}, "standard_deviation_of_their_initial_state_shifts_in_PBEsol_eV": 0.12, "slope_of_the_layer's_initial_state_shifts_along_z_in_PBEsol_eV_per_nm": 0.03, "part of the line that is screening by the other layers, in the continuum model, eV": 0.02}, {"line": "Si 2p", "layer": "amorphous Si₄O₅N₂", "inner_atoms": 14, "of_which_a_hole_counts_in_the_mean": 3, "shift_eV": {"HSE06": 3.64, "r²SCAN": 3.76, "PBEsol": 3.39}, "Si 2p binding energy from the valence edge of Si, eV": {"HSE06": 102.8, "r²SCAN": 103.06, "PBEsol": 103.01}, "standard_deviation_of_their_initial_state_shifts_in_PBEsol_eV": 0.24, "slope_of_the_layer's_initial_state_shifts_along_z_in_PBEsol_eV_per_nm": -0.26, "part of the line that is screening by the other layers, in the continuum model, eV": -0.2}, {"line": "N 1s", "layer": "amorphous Si₄O₅N₂", "inner_atoms": 5, "of_which_a_hole_counts_in_the_mean": 3, "shift_eV": "the zero", "N 1s binding energy from the valence edge of Si, eV": {"HSE06": 397.67, "r²SCAN": 397.91, "PBEsol": 398.19}, "standard_deviation_of_their_initial_state_shifts_in_PBEsol_eV": 0.24, "slope_of_the_layer's_initial_state_shifts_along_z_in_PBEsol_eV_per_nm": -0.26, "part of the line that is screening by the other layers, in the continuum model, eV": -0.27}], "the_same_atoms_in_the_clean_stack": [{"atom": "N142", "place": "0.1 Å into the amorphous Si₄O₅N₂ from interface 2", "bonds_angstrom": {"Si1": 1.728, "Si181": 1.754, "Si6": 1.763}, "bond_angles_degrees": [117, 119, 124], "iao_charge": -1.06, "N 1s shift, eV": {"HSE06": -0.73, "r²SCAN": -0.74, "PBEsol": -0.71}, "parts_of_PBEsol's_shift_eV": {"initial_state": 0.18, "final_state": -0.89}}, {"atom": "Si1", "place": "0.7 Å into the Si from interface 2", "bonds_angstrom": {"O225": 1.624, "N142": 1.728, "Si13": 2.371, "Si11": 2.428}, "iao_charge": 0.99, "Si 2p shift, eV": {"HSE06": 1.53, "r²SCAN": 1.56, "PBEsol": 1.38}, "parts_of_PBEsol's_shift_eV": {"initial_state": 0.81, "final_state": 0.57}}, {"atom": "Si181", "place": "1.9 Å into the amorphous Si₄O₅N₂ from interface 2", "bonds_angstrom": {"O228": 1.623, "O216": 1.641, "N130": 1.751, "N142": 1.754}, "iao_charge": 1.67, "Si 2p shift, eV": {"HSE06": 3.35, "r²SCAN": 3.46, "PBEsol": 3.11}, "parts_of_PBEsol's_shift_eV": {"initial_state": 1.56, "final_state": 1.55}}], "with_the_defect": [{"charge": "+1", "net_spin_moment_mu_B": 0, "Fermi levels at which our DFT code's HSE06 has it lowest of the charges that stayed at the defect, in eV over the valence edge of Si where that layer comes nearest, in a gap of 1.13 eV": [0.0, 1.0], "place": "at interface 2", "new_bonds_angstrom": {"N142–H237": 1.05}, "atoms_with_a_hole": [{"atom": "N142", "which": "bonded to the added H", "place": "0.1 Å into the amorphous Si₄O₅N₂ from interface 2", "bonds_angstrom": {"H237": 1.046, "Si1": 1.839, "Si181": 1.864, "Si6": 1.894}, "iao_charge": -0.89, "N 1s shift, eV": {"HSE06": 1.67, "r²SCAN": 1.61, "PBEsol": 1.45}, "parts_of_PBEsol's_shift_eV": {"initial_state": 2.23, "final_state": -0.78}, "change_eV": {"HSE06": 2.4, "r²SCAN": 2.35, "PBEsol": 2.16}, "parts_of_PBEsol's_change_eV": {"initial_state": 2.05, "final_state": 0.11}, "size_check_eV": 0.0}, {"atom": "Si1", "which": "2.3 Å from the defect's centre", "place": "0.7 Å into the Si from interface 2", "bonds_angstrom": {"O225": 1.623, "N142": 1.839, "Si13": 2.364, "Si11": 2.407}, "iao_charge": 0.92, "Si 2p shift, eV": {"HSE06": 2.35, "r²SCAN": 2.34, "PBEsol": 2.07}, "parts_of_PBEsol's_shift_eV": {"initial_state": 1.6, "final_state": 0.47}, "change_eV": {"HSE06": 0.82, "r²SCAN": 0.78, "PBEsol": 0.69}, "parts_of_PBEsol's_change_eV": {"initial_state": 0.79, "final_state": -0.1}, "size_check_eV": 0.01}, {"atom": "Si181", "which": "2.2 Å from the defect's centre", "place": "2.0 Å into the amorphous Si₄O₅N₂ from interface 2", "bonds_angstrom": {"O228": 1.604, "O216": 1.614, "N130": 1.727, "N142": 1.864}, "iao_charge": 1.68, "Si 2p shift, eV": {"HSE06": 4.42, "r²SCAN": 4.48, "PBEsol": 4.04}, "parts_of_PBEsol's_shift_eV": {"initial_state": 2.48, "final_state": 1.56}, "change_eV": {"HSE06": 1.06, "r²SCAN": 1.02, "PBEsol": 0.94}, "parts_of_PBEsol's_change_eV": {"initial_state": 0.92, "final_state": 0.02}, "size_check_eV": 0.01}], "near_atoms_angstrom": {"H237": [0.0, 0.0, 0.0], "N142": [-0.23, -1.01, -0.14], "O121": [1.07, 1.21, 0.6], "Si6": [1.29, -1.53, 0.86], "Si181": [-0.02, -0.98, -1.99], "Si1": [-1.86, -1.19, 0.69], "Si14": [1.49, 0.46, 2.06], "N130": [1.66, -0.6, -2.11], "O228": [-0.97, 0.17, -2.58], "Si3": [0.55, 2.76, 0.65], "O225": [-2.67, -1.44, -0.7], "Si11": [-2.22, 0.76, 2.04], "Si156": [2.65, -1.54, -0.98], "Si2": [-1.75, 2.81, 1.01], "Si23": [-0.35, 0.75, 3.51], "O216": [-0.37, -2.38, -2.71], "O221": [2.86, 1.72, -1.45]}, "PBEsol's initial-state changes of the near atoms' lines, with no hole, eV": {"N142 1s": 2.05, "O121 1s": 0.81, "Si6 2p": 0.85, "Si181 2p": 0.92, "Si1 2p": 0.79, "Si14 2p": 0.6, "N130 1s": 0.67, "O228 1s": 0.7, "Si3 2p": 0.46, "O225 1s": 0.57, "Si11 2p": 0.44, "Si156 2p": 0.58, "Si2 2p": 0.37, "Si23 2p": 0.38, "O216 1s": 0.82, "O221 1s": 0.38}}, {"charge": "−1", "net_spin_moment_mu_B": 0, "Fermi levels at which our DFT code's HSE06 has it lowest of the charges that stayed at the defect, in eV over the valence edge of Si where that layer comes nearest, in a gap of 1.13 eV": [1.0, 1.13], "place": "1.9 Å into the Si from interface 2", "new_bonds_angstrom": {"Si1–H237": 1.73}, "atoms_with_a_hole": [{"atom": "N142", "which": "2.2 Å from the defect's centre", "place": "0.3 Å into the amorphous Si₄O₅N₂ from interface 2", "bonds_angstrom": {"Si181": 1.709, "Si6": 1.748, "Si1": 1.749}, "bond_angles_degrees": [104, 123, 133], "iao_charge": -1.1, "N 1s shift, eV": {"HSE06": -1.85, "r²SCAN": -1.83, "PBEsol": -1.69}, "parts_of_PBEsol's_shift_eV": {"initial_state": -0.8, "final_state": -0.89}, "change_eV": {"HSE06": -1.12, "r²SCAN": -1.1, "PBEsol": -0.98}, "parts_of_PBEsol's_change_eV": {"initial_state": -0.98, "final_state": 0.0}, "size_check_eV": -0.01}, {"atom": "Si1", "which": "bonded to the added H", "place": "0.8 Å into the Si from interface 2", "bonds_angstrom": {"O225": 1.671, "H237": 1.734, "N142": 1.749, "Si13": 2.357, "Si11": 2.407}, "iao_charge": 0.91, "Si 2p shift, eV": {"HSE06": 0.57, "r²SCAN": 0.64, "PBEsol": 0.53}, "parts_of_PBEsol's_shift_eV": {"initial_state": 0.06, "final_state": 0.47}, "change_eV": {"HSE06": -0.96, "r²SCAN": -0.93, "PBEsol": -0.85}, "parts_of_PBEsol's_change_eV": {"initial_state": -0.74, "final_state": -0.11}, "size_check_eV": -0.02}, {"atom": "Si181", "which": "3.9 Å from the defect's centre", "place": "1.9 Å into the amorphous Si₄O₅N₂ from interface 2", "bonds_angstrom": {"O228": 1.628, "O216": 1.644, "N142": 1.709, "N130": 1.75}, "iao_charge": 1.66, "Si 2p shift, eV": {"HSE06": 2.56, "r²SCAN": 2.69, "PBEsol": 2.41}, "parts_of_PBEsol's_shift_eV": {"initial_state": 0.86, "final_state": 1.55}, "change_eV": {"HSE06": -0.79, "r²SCAN": -0.77, "PBEsol": -0.69}, "parts_of_PBEsol's_change_eV": {"initial_state": -0.7, "final_state": 0.01}, "size_check_eV": 0.0}], "near_atoms_angstrom": {"H237": [0.0, 0.0, 0.0], "Si1": [-1.28, -0.01, -1.17], "Si6": [1.46, -0.27, -1.09], "N142": [0.13, -0.08, -2.21], "Si25": [0.09, -1.87, 1.68], "Si14": [1.91, 1.65, 0.11], "Si13": [-1.79, -1.77, 0.31], "Si23": [0.09, 2.01, 1.58], "Si11": [-1.78, 1.94, 0.14], "Si15": [1.9, -2.1, 0.2], "Si33": [0.12, 0.1, 2.95], "O121": [1.59, 2.46, -1.32], "O225": [-2.35, -0.16, -2.44], "Si181": [0.37, 0.23, -3.87], "Si156": [2.97, -0.32, -2.82], "O230": [-0.29, -3.81, -1.58], "Si4": [-1.75, -3.78, -0.78]}, "PBEsol's initial-state changes of the near atoms' lines, with no hole, eV": {"Si1 2p": -0.74, "Si6 2p": -0.49, "N142 1s": -0.98, "Si25 2p": -0.4, "Si14 2p": -0.42, "Si13 2p": -0.52, "Si23 2p": -0.43, "Si11 2p": -0.51, "Si15 2p": -0.42, "Si33 2p": -0.28, "O121 1s": -0.34, "O225 1s": -0.85, "Si181 2p": -0.7, "Si156 2p": -0.57, "O230 1s": -0.3, "Si4 2p": -0.34}}], "agreement_of_the_functionals_on_the_changes": {"margin": 0.1, "all methods": {"on_each_atom's_sign": {"agree": 6, "disagree": 0}, "on_each_pair's_order": {"agree": 15, "disagree": 0}}, "r²SCAN against HSE06": {"on_each_atom's_sign": {"agree": 6, "disagree": 0}, "on_each_pair's_order": {"agree": 15, "disagree": 0}, "mean_difference": -0.01, "mean_absolute_difference_as_percent_of_the_mean_size": 2.8, "mean_absolute_difference_in_changes_between_atoms_as_percent_of_their_mean_size": 2.5}, "PBEsol against HSE06": {"on_each_atom's_sign": {"agree": 6, "disagree": 0}, "on_each_pair's_order": {"agree": 15, "disagree": 0}, "mean_difference": -0.0233, "mean_absolute_difference_as_percent_of_the_mean_size": 11.7, "mean_absolute_difference_in_changes_between_atoms_as_percent_of_their_mean_size": 11.2}}, "median minutes for one hole on 32 CPUs, with each functional starting from the last one's orbitals": {"PBEsol": 3.4, "r²SCAN": 4.0, "HSE06": 15.8}, "run_times": ["single points of the ground state in VASP, in PBEsol, then r²SCAN, then HSE06, 3 runs (236 to 237 atoms): 1,383 to 1,782 s each on 32 vCPUs (AMD EPYC).", "single points with a core hole in VASP, in PBEsol, then r²SCAN, then HSE06, 16 runs (236 to 237 atoms): 1,089 to 2,112 s each on 32 vCPUs (AMD EPYC, Intel Xeon)."]}